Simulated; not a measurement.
{"formula": "MgHfPt2", "space_group": "Fm-3m", "property": "electron–phonon coupling and superconductivity", "method": {"name": "An attempt at harmonic phonons and their coupling to the electrons by linear response in PBEsol, with spin–orbit coupling", "program": "dft", "known_error": "In our tests on 11 heavy superconductors it gave 0.4 to 3.4 times the measured transition temperatures, and typically 0.8 times."}, "notes": ["The second relaxation has no spin–orbit coupling.", "It's in PBEsol since we don't run r²SCAN's linear response with spin–orbit coupling."], "structure": {"cell": {"a": 6.479}, "sites": [["Mg", "4a", 0, 0, 0], ["Hf", "4b", 0.5, 0.5, 0.5], ["Pt", "8c", 0.25, 0.25, 0.25]], "relaxed_in": "r²SCAN", "starting_structure": "a calculated one from the Alexandria database"}, "values": {"electron_phonon_coupling_lambda": null, "superconducting_temperature_K": null}, "ground_state": {"method": "r²SCAN", "program": "dft", "energy_above_hull_meV_per_atom": 9, "magnetic_order": "none"}, "notes_on_the_results": {"notes": ["No value is given. In PBEsol it has an imaginary harmonic phonon, of 3.3i meV at q = (0.5, 0.5, 0) in the reciprocal axes of the cell that is given. The crystal may distort, or be held by its atoms' own motion, or the functional may be wrong. A mode this small can also come from too few k-points. In that phonon, Pt has 63% of the atoms' mean square displacement, Hf 21% and Mg 16%. Of the mean square motion between Pt and its nearest neighbours (Mg and Hf), 2% is along the bonds and the rest across them. There were 2 runs, in which the phonons' mesh, the k-points and the Fermi surface's mesh stood for supercells of the following widths. At 14, 41 and 100 Å, some phonons came out imaginary between the calculated wavevectors. At 18, 36 and 109 Å, a calculated phonon was imaginary, at 3.3i meV. For the linear response, the crystal was first relaxed again in PBEsol, where its volume is 1.3% smaller."]}, "run_times": {"this_property": ["PBEsol single point (4 atoms, 5×5×5 k-mesh): 4 s on 4 vCPUs (Intel Xeon).", "PBEsol relaxation, 2 runs (4 atoms): 8 s (8×8×8 k-mesh, 5 steps) and 14 s (15×15×15 k-mesh, 4 steps) on 4 vCPUs (Intel Xeon).", "PBEsol+SOC DFPT electron–phonon coupling with its ground state, Boltzmann resistivity and Eliashberg equations, completed despite an imaginary phonon (4 atoms, 9×9×9 k-mesh, 3×3×3 q-mesh, 22×22×22 fine k- and q-mesh): 29 min on 60 vCPUs (Intel Xeon).", "PBEsol+SOC DFPT electron–phonon coupling with its ground state, Boltzmann resistivity and Eliashberg equations, stopped early after an imaginary phonon (4 atoms, 8×8×8 k-mesh, 4×4×4 q-mesh): 3.3 min on 60 vCPUs (Intel Xeon).", "Together these used 33 vCPU-hours."]}}